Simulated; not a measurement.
{"material": "AgZn with Pd on 3 of 10 Ag sites and In on 4 of 10 Zn sites", "family": "alloyed compounds of solder joints and wire bonds", "design": {"compound": "AgZn", "pad_additive": "Pd", "pad_percent": 30, "solder_additive": "In", "solder_percent": 40}, "formula": "Ag7Pd3Zn6In4", "started_from": "a measured structure of the plain compound (Wyckoff, Crystal Structures, volume 1, 1963; Crystallography Open Database 9008800)", "space_group_of_that_start": "Pm-3m", "method": "r²SCAN, at 0 K, with the cell and atoms relaxed and without spin–orbit coupling", "check_against_measurements": {"summary": "For plain compounds the change of volume passed its check against diffraction, where differences between two missed by 1.6 percentage points (root mean square, 106 crystals), or 2.1 for those of Fe and Co (19). So did an additive's effect on it in alloys without Fe or Co, missing by 0.8 in 10 series. The heat was compared with calorimetry on 52 crystals, and on 11 additions, whose effects it missed by 3.7 kJ for each mole of atoms, against a bar of 2.5, and the energy above rivals is unchecked.", "properties": {"change of volume": {"bar": "missed, with an error in an additive's effect of 1.01 percentage points in alloys with Fe or Co, the only ones that missed, against a bar of 1 and 1.7 for predicting no change", "least_change_taken_as_resolved": "2.2 percentage points"}, "heat of reaction": {"bar": "missed, with an error in a change of 11 kJ for each mole of atoms, against a bar of 8 and 27 for predicting no change", "least_change_taken_as_resolved": "11.1 kJ/mol of atoms"}}}, "warnings": "The compound is in the lowest of the ordered structures that were tried, which isn't always the one that is known, and it may form only when hot or under pressure. Most measured compounds of Cu, Ni, Fe and Co give out more heat than is calculated, so a positive heat needn't mean that one doesn't form. The rivals are the elements and a list of binary compounds, calculated in the same way, with no solid solutions or ternary compounds. Phonons aren't tested.", "volume_change_on_forming_from_the_solid_elements_percent": -6.24, "heat_of_formation_kJ_per_mole_of_atoms": -17.87, "energy_above_its_rivals_kJ_per_mole_of_atoms": 3.86, "rivals_lowest_mixture_by_shares_of_the_atoms": {"Ag9In4": 0.204, "AgZn": 0.418, "Pd3In7": 0.196, "PdZn": 0.182}, "largest_move_of_an_atom_on_relaxing_angstrom": 0.57, "largest_strain_of_the_cells_shape_percent": 1.7, "passes_the_test_of_stability": true, "test_of_stability": "On relaxing, no atom moves by over 0.6 Å and the cell's shape strains by at most 12%. The crystal also lies at most 5 kJ for each mole of atoms above its rivals, or, if the compound without additives already lies above its own rivals, at most 5 kJ more than that.", "volume_cubic_angstrom_per_atom": 16.757, "density_g_per_cm3": 9.542, "structure_before_relaxing": {"cell_angstrom": [[7.2201, 0.0, 0.0], [-2.8881, 6.6174, 0.0], [-1.444, -0.6302, 7.0461]], "symbols": ["Ag", "In", "Ag", "Zn", "Ag", "Zn", "Ag", "In", "Ag", "Zn", "Pd", "In", "Pd", "Zn", "Ag", "Zn", "Ag", "Zn", "Pd", "In"], "fractional_positions": [[0.0, 0.0, 0.0], [0.75, 0.2, 0.85], [0.0, 0.2, 0.6], [0.75, 0.4, 0.45], [0.5, 0.0, 0.5], [0.25, 0.2, 0.35], [0.0, 0.4, 0.2], [0.75, 0.6, 0.05], [0.5, 0.2, 0.1], [0.25, 0.4, 0.95], [0.0, 0.6, 0.8], [0.75, 0.8, 0.65], [0.5, 0.4, 0.7], [0.25, 0.6, 0.55], [0.0, 0.8, 0.4], [0.75, 0.0, 0.25], [0.5, 0.6, 0.3], [0.25, 0.8, 0.15], [0.5, 0.8, 0.9], [0.25, 0.0, 0.75]]}, "structure_after_relaxing": {"cell_angstrom": [[7.191, 0.0236, 0.0511], [-2.8537, 6.5246, -0.0515], [-1.39, -0.662, 7.1261]], "symbols": ["Ag", "In", "Ag", "Zn", "Ag", "Zn", "Ag", "In", "Ag", "Zn", "Pd", "In", "Pd", "Zn", "Ag", "Zn", "Ag", "Zn", "Pd", "In"], "fractional_positions": [[0.05013, 0.05124, 0.0674], [0.75797, 0.19376, 0.85567], [-0.02368, 0.19674, 0.56545], [0.7245, 0.40232, 0.45633], [0.48375, -0.01868, 0.46147], [0.28615, 0.22955, 0.39748], [0.00985, 0.40293, 0.23221], [0.76974, 0.61946, 0.0462], [0.49587, 0.21078, 0.12104], [0.23616, 0.41032, 0.92079], [-0.00344, 0.58581, 0.76252], [0.73754, 0.78455, 0.64122], [0.50549, 0.39317, 0.72651], [0.27133, 0.58827, 0.57254], [0.03045, 0.7968, 0.39766], [0.7316, -0.01048, 0.22907], [0.4673, 0.59512, 0.27177], [0.22938, 0.77971, 0.10929], [0.493, 0.79099, 0.90446], [0.24689, -0.00242, 0.76085]]}, "additives_sites": "One ordered arrangement, the lowest that the learned potential PET-MAD found on relaxing candidates. It also gave the starting volume.", "run_times": ["search of arrangements with the learned potential PET-MAD (20 atoms): 87 s on 16 vCPUs (AMD EPYC).", "r²SCAN relaxation of the cell, 2 runs (20 atoms): 1,495 to 2,892 s each on 16 vCPUs (AMD EPYC).", "r²SCAN bands in the DFT code (20 atoms): 120 s on 16 vCPUs (AMD EPYC)."]}